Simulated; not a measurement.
{"formula": "KYbW2O8", "space_group": "C2/c", "property": "relaxed structure and ground state", "method": {"name": "rVV10", "program": "VASP 6.6.1", "in_general": "The crystal is relaxed with density functional theory in VASP, a plane-wave PAW code, using rVV10, a nonlocal van der Waals functional, with spin. DFT starts from a learned potential's guess (PET-MAD or PET-OMat) where that lies near the starting structure, and from the starting structure too where the guess goes far. A few collinear magnetic orders are tried wherever a moment survives, and the relaxation keeps the starting symmetry unless such an order lowers it. All this is at 0 K, for perfectly ordered crystals, without zero-point energy, spin–orbit coupling or a Hubbard U. VASP gives the energies, forces and stresses, and our own optimiser moves the atoms and the cell, with the stress corrected for the finite cutoff.", "caveats": ["The ground state's runs didn't search the filling of the open d or f shell, so a state of lower energy, perhaps with a gap, may have been missed."]}, "notes": ["Yb's 4f electrons are in the valence. Functionals often place such levels poorly, and we haven't tested rVV10 on them."], "caution": "Some of these results are doubtful; see the notes after them.", "values": {"volume_Å3_per_atom": 13.34, "density_g_per_cm3": 7.34, "formation_energy_eV_per_atom": -2.623, "band_gap_eV": 0.09, "least_direct_gap_eV": 0.1, "magnetic_order": "ferromagnetic", "net_spin_moment_μB_per_formula_unit": 1.0, "largest_atomic_spin_moment_μB": 0.88}, "structure": {"cell": {"a": 10.788, "b": 10.376, "c": 7.568, "beta": 130.9}, "sites": [["K", "4e", 0, 0.2037, 0.25], ["Yb", "4e", 0, 0.773, 0.25], ["W", "8f", 0.1989, 0.4999, 0.7352], ["O", "8f", 0.022, 0.3905, 0.9677], ["O", "8f", 0.1239, 0.0848, 0.6854], ["O", "8f", 0.193, 0.4242, 0.4465], ["O", "8f", 0.2206, 0.1587, 0.123]], "relaxed_in": "rVV10", "starting_structure": "a calculated one from the Materials Project", "before_relaxation": {"space_group": "C2/c", "cell": {"a": 11.215, "b": 10.847, "c": 7.488, "beta": 131.01}, "sites": [["K", "4e", 0, 0.2136, 0.25], ["Yb", "4e", 0, 0.7749, 0.25], ["W", "8f", 0.1947, 0.4967, 0.7015], ["O", "8f", 0.01, 0.3902, 0.961], ["O", "8f", 0.1493, 0.1068, 0.7021], ["O", "8f", 0.1848, 0.4412, 0.4371], ["O", "8f", 0.1944, 0.1422, 0.1247]]}}, "notes_on_the_results": {"notes": ["Relaxed KYbW₂O₈: space group C2/c, 24 atoms in the primitive cell, 13.34 Å³ per atom, 7.34 g/cm³", "Neighbours: K has 12 O at 2.78 to 3.44 Å [2 more O at 3.86 Å]. Yb has 8 O (6 at 2.25 to 2.31 and 2 at 2.76 Å). W has 6 O at 1.81 to 2.28 Å [WO₆ octahedron, uneven bonds, angles 72 to 104°]. O1 has 2 W at 1.99 and 2.13 Å, 1 Yb at 2.27 Å and 1 K at 3.01 Å. O2 has 1 W at 1.81 Å, 1 Yb at 2.25 Å and 2 K at 2.90 and 3.44 Å. O3 has 2 W at 1.82 and 2.28 Å (134° apart) and 2 K at 2.78 and 2.84 Å. O4 has 1 W at 1.84 Å, 2 Yb at 2.31 and 2.76 Å and 1 K at 3.13 Å. The shortest W–W distance is 3.33 Å, Yb–W 3.60 Å, K–W 3.69 Å and K–Yb 3.79 Å.", "DFT ends in this structure both from the starting structure and from a learned potential's guess.", "Formation energy: −2.623 eV per atom, from bcc K (space group Im-3m), fcc Yb (space group Fm-3m), bcc W (space group Im-3m) and O₂ molecules.", "Magnetism: undecided, since the lowest states are too close to rank with confidence. The results here are for one of them, which is ferromagnetic, with a net moment of 1.00 μB per formula unit (μ₀M = 0.073 T). The moments within atomic spheres, whose radii are about 0.4 of each atom's shortest bond and so grow with it, are Yb 0.88 μB.", "This is the lowest state found from seven collinear starts. On the structure relaxed from parallel spins, rougher runs with fewer k-points give the states these energies in meV per Yb, by the share of Yb–Yb pairs that are opposed: none at 4.11 Å and half at 6.04 Å, −2.0; half at 4.11 Å and none at 6.04 Å, −1.4; half at 4.11 Å and all at 6.04 Å, −0.3; parallel, 0; all at 4.11 Å and all at 6.04 Å, +5.9. The differences below zero are too small for those runs to tell, and weren't followed up. The list leaves out further states, from +3.2 up.", "Band gap (rVV10): 0.09 eV, indirect, from a point near k = (0.19, 0, −0.2) to a point near k = (0.86, 0, −0.24). Both edges belong to the minority spin. The least direct gap within one spin is 0.10 eV, at a point near k = (0.23, 0, −0.21). Here k is in the reciprocal axes of the conventional cell."]}, "run_times": {"this_calculation": ["The learned potential PET-MAD, first guess at the structure, which DFT may not use (24 atoms): 14 s on 4 vCPUs (AMD EPYC).", "VASP, rVV10 single point, 15 runs: from 16 min (24 atoms, 3×3×3 k-mesh, spin-polarised, light settings) to 3.7 h (48 atoms, 24 k-points, spin-polarised, light settings) on 32 vCPUs, summing to 22 h.", "The learned potential PET-OMat, finite-difference Hessian to precondition DFT's relaxation, 3 runs (24 atoms): 11 to 12 s each on 4 vCPUs (AMD EPYC), summing to 35 s.", "VASP, rVV10 relaxation, 3 runs (24 atoms, spin-polarised): from 82 min (3×3×3 k-mesh, 6 steps) to 5.1 h (60 k-points, 8 steps) on 32 vCPUs, summing to 11 h.", "VASP, rVV10 single point with band energies (24 atoms, 4×4×4 k-mesh, bands at 179 k-points, spin-polarised): 2.7 h on 32 vCPUs (AMD EPYC).", "Together these used 1138 vCPU-hours."]}}